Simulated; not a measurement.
{"formula": "C4H6CdO2S4", "space_group": "C2/c", "property": "band gap under pressure", "method": {"name": "r²SCAN+rVV10, from cells of slightly less and more volume with the shape and atoms relaxed, at 0 K", "program": "dft", "known_error": "In our tests of r²SCAN on nine mostly stiff crystals without moments, the gap's dE/d ln V was on average 1.0 eV from the measured one and its dE/dP 7 meV per GPa, though a soft crystal's error per GPa can be many times that."}, "notes": ["Its molecules, chains or layers are only weakly bound to one another, so the modulus, and any slope per GPa, is rough.", "The remaining notes are on the crystal's structure and ground state.", "The gap in r²SCAN+rVV10 is typically 20 to 30% too narrow, by our tests."], "caution": "Some of these results are doubtful; see the notes after them.", "structure": {"cell": {"a": 18.886, "b": 3.946, "c": 12.402, "beta": 108}, "sites": [["Cd", "4c", 0.25, 0.25, 0], ["H", "8f", 0.0115, 0.1466, 0.8697], ["H", "8f", 0.0376, 0.4587, 0.1651], ["H", "8f", 0.0839, 0.1542, 0.72], ["C", "8f", 0.0422, 0.2722, 0.6486], ["C", "8f", 0.1263, 0.3636, 0.543], ["O", "8f", 0.0632, 0.23, 0.5471], ["S", "8f", 0.145, 0.288, 0.4173], ["S", "8f", 0.183, 0.4101, 0.1509]], "relaxed_in": "r²SCAN+rVV10", "starting_structure": "a measured one from the Crystallography Open Database"}, "values": {"gap_slope_with_pressure_meV_per_GPa": -56.1, "gap_slope_with_log_volume_eV": 0.94, "least_direct_gap_slope_with_log_volume_eV": 0.91, "hydrostatic_bulk_modulus_GPa": 16.9}, "ground_state": {"method": "r²SCAN+rVV10", "program": "dft", "energy_above_hull_meV_per_atom": 229, "band_gap_eV": 2.57, "magnetic_order": "none"}, "notes_on_the_results": {"notes": ["With 2% less and more volume (steps of 0.02 in ln V), and the shape and atoms relaxed, the pressure changes by +0.37 and −0.31 GPa, which is a bulk modulus of 16.9 GPa. Each 1% of volume changes a by 0.17%, b by 0.38% and c by 0.43%, and the angles too.", "The r²SCAN+rVV10 gap changes by −19 meV when squeezed and by +19 meV when stretched, so dE/d ln V is 0.94 eV and dE/dP is −56.1 meV per GPa.", "The least direct gap changes by −18 meV when squeezed and by +18 meV when stretched, so its dE/d ln V is 0.91 eV and its dE/dP is −53.9 meV per GPa.", "A slope of under 1 eV in the volume is within the method's error, so even its sign is unsure."]}, "run_times": {"this_property": ["r²SCAN+rVV10 relaxation in a fixed cell, 7 runs (34 atoms, 120 k-points): from 18 s (1 step) to 51 s (7 steps) on 16 vCPUs, summing to 4.0 min.", "r²SCAN+rVV10 single point with band energies, 3 runs (34 atoms, 24 k-points, bands at 40 k-points): 11 to 13 s each on 16 vCPUs (Intel Xeon), summing to 37 s.", "Together these used 74 vCPU-minutes."]}}